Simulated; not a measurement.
{"formula": "C7H4IN", "space_group": "P2_1/c", "property": "Bader charges", "method": {"name": "r²SCAN+rVV10, with Bader's analysis of the density", "program": "our DFT code", "known_error": "In our tests on over 100 crystals, our DFT code's and VASP's mean charges of an element differed by 0.01 e in the median, and by about 0.3 e at most, in perchlorates, where our DFT code's match a calculation with all the electrons."}, "notes": ["Sites are numbered by element in the order of the structure's list, and are given only where an element's atoms differ by 0.05 e or more.", "A Bader charge is not an oxidation state: in a salt it's usually smaller, and in an alloy it also counts how the atoms share the space.", "Our own script averages the atoms' charges, and gives any maximum of the density on a bond between two like atoms of a non-metal or metalloid to those atoms.", "The values leave out spin–orbit coupling.", "The remaining notes are on the crystal's structure and ground state.", "In a crystal of molecules, the gap in r²SCAN+rVV10 was typically 35 to 45% narrower than by G₀W₀ in our tests."], "structure": {"cell": {"a": 7.704, "b": 4.121, "c": 22.537, "beta": 107.22}, "sites": [["C", "4e", 0.0033, 0.0662, 0.4216], ["C", "4e", 0.0338, 0.7266, 0.8327], ["C", "4e", 0.0723, 0.1204, 0.6308], ["C", "4e", 0.1883, 0.1447, 0.4378], ["C", "4e", 0.217, 0.6447, 0.8493], ["C", "4e", 0.266, 0.1671, 0.9921], ["C", "4e", 0.2976, 0.0399, 0.4017], ["H", "4e", 0.0265, 0.1259, 0.2081], ["H", "4e", 0.08, 0.655, 0.0508], ["H", "4e", 0.2148, 0.1851, 0.6433], ["H", "4e", 0.4399, 0.1053, 0.4148], ["N", "4e", 0.326, 0.015, 0.0367], ["I", "4e", 0.3751, 0.6852, 0.2942]], "relaxed_in": "r²SCAN+rVV10", "starting_structure": "a measured one from the Crystallography Open Database"}, "values": {"mean_charges_e": {"C": 0.11, "H": 0.1, "N": -1.29, "I": 0.12}, "charges_of_unlike_sites_e": {"C1": -0.01, "C2": 0.0, "C3": -0.01, "C4": 0.09, "C5": -0.26, "C6": 0.93, "C7": 0.03, "H1": 0.07, "H2": 0.1, "H3": 0.09, "H4": 0.13}, "mean_basin_volumes_Å3": {"C": 10.9, "H": 6.5, "N": 22.9, "I": 43.5}}, "ground_state": {"method": "r²SCAN+rVV10", "program": "our DFT code", "energy_above_hull_meV_per_atom": 377, "magnetic_order": "none"}, "run_times": {"this_property": ["Our DFT code, r²SCAN+rVV10 single point with Bader charges (52 atoms, 56 k-points): 20 s on 16 vCPUs (AMD EPYC)."]}}